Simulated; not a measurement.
{"formula": "Mo2N", "space_group": "Pmm2", "property": "relaxed structure and formation energy", "method": {"name": "r²SCAN", "program": "dft", "known_error": "On compounds other than oxides and halides in our tests, it missed measured formation enthalpies by 0.06 eV per atom and volumes by 1.6% on average. Its competing phases and elements may have used any of our builds. Put on one zero, their energies agreed within 0.13 meV per atom in nine of ten, but about one magnetic run in fifty ended in another state."}, "notes": ["A learned potential took the relaxation's first steps, and DFT finished it. No distortion of lower symmetry was looked for, except any that an order of spins or orbitals brings, so the crystal may be unstable against one.", "The hull is built from a list of measured and predicted phases of these elements, in the same method. Most of those were relaxed by a learned potential and then loosely by DFT, which in a few left the potential's cell as it was.", "In our tests the cohesive energies of 22 transition metals missed by 0.4 eV per atom on average, and a compound carries its elements' errors in proportion.", "The states at the Fermi level are averaged over about 0.1 eV.", "A label such as Mo1 counts that element's sites, in the structure's order.", "The formation energy is relative to bcc Mo and N₂ molecules."], "values": {"formation_energy_eV_per_atom": -0.326, "energy_above_hull_meV_per_atom": 38, "cohesive_energy_eV_per_atom": 5.68, "band_gap_eV": 0.0, "states_at_fermi_level_per_eV_per_atom": 0.43, "unenhanced_sommerfeld_coefficient_mJ_per_K2_per_mol_of_atoms": 1.01, "density_g_per_cm3": 9.52, "volume_Å3_per_atom": 11.97, "magnetic_order": "none", "dimensions_of_bonding": 3, "is_polar": true, "nearest_neighbours_Å": {"Mo–N": 2.08}, "neighbours": {"Mo1, Mo4 and Mo8": "2 N at 2.08 to 2.13 Å (85 to 93° apart) and 12 Mo at 2.69 to 3.25 Å", "Mo2": "4 N (2 at 2.12, 1 at 2.18 and 1 at 2.19 Å) and 12 Mo (1 at 2.52 and 11 at 2.89 to 3.26 Å)", "Mo3 and Mo5": "4 N at 2.10 to 2.23 Å and 12 Mo at 2.67 to 3.27 Å", "Mo6 and Mo7": "3 N at 2.15 to 2.17 Å and 12 Mo at 2.67 to 3.27 Å", "N1, N2, N3 and N5": "6 Mo at 2.08 to 2.23 Å [NMo₆ octahedron, angles 80 to 98°]", "N4": "6 Mo (2 at 2.13, 2 at 2.16 and 2 at 2.23 Å) [NMo₆ octahedron, angles 82 to 96°]"}, "lowest_mixture_of_other_formulas": [{"formula": "Mo5N6", "space_group": "P6_3/mcm", "share_of_atoms": 0.611, "formation_energy_eV_per_atom": -0.595, "structure_is_by_analogy": true}, {"formula": "Mo", "share_of_atoms": 0.389}], "energy_above_that_mixture_meV_per_atom": 38}, "measured": ["Measured on Mo2N (phase not stated): band gap 0 eV (a metal, no gap).", "Measured on Mo2N (phase not stated): density 9.46 g/cm³.", "Measured on Mo2N (cubic, Fm-3m): density 9.46 g/cm³ (298 K).", "Measured on Mo2N (phase not stated): formation enthalpy -19.5 kcal/mol (298 K).", "Measured on Mo2N (I41/amd): formation enthalpy -69.61 kJ/mol (powder, 298 K, combustion calorimetry).", "Measured on Mo2N (I41/amd): volume 11.76 Å³/atom (diffraction)."], "structure": {"cell": {"a": 5.78, "b": 8.379, "c": 5.933}, "sites": [["Mo", "2e", 0.2501, 0, 0], ["Mo", "2e", 0.2824, 0, 0.4957], ["Mo", "2f", 0.2478, 0.5, 0.5422], ["Mo", "2f", 0.2504, 0.5, 0.9948], ["Mo", "2g", 0, 0.2512, 0.2156], ["Mo", "2g", 0, 0.2557, 0.7661], ["Mo", "2h", 0.5, 0.2428, 0.2228], ["Mo", "2h", 0.5, 0.2485, 0.7617], ["N", "1a", 0, 0, 0.2529], ["N", "1a", 0, 0, 0.743], ["N", "1b", 0, 0.5, 0.2541], ["N", "1d", 0.5, 0.5, 0.2581], ["N", "4i", 0.2519, 0.2518, 0.4967]], "relaxed_in": "r²SCAN", "before_relaxation": {"source": "a calculated one from the Open Quantum Materials Database", "space_group": "Pmm2", "cell": {"a": 5.813, "b": 8.418, "c": 5.952}, "sites": [["Mo", "2e", 0.2517, 0, 0], ["Mo", "2e", 0.2803, 0, 0.4958], ["Mo", "2f", 0.2484, 0.5, 0.5394], ["Mo", "2f", 0.2503, 0.5, 0.9935], ["Mo", "2g", 0, 0.2509, 0.2169], ["Mo", "2g", 0, 0.2562, 0.7654], ["Mo", "2h", 0.5, 0.2428, 0.2231], ["Mo", "2h", 0.5, 0.249, 0.762], ["N", "1a", 0, 0, 0.252], ["N", "1a", 0, 0, 0.7445], ["N", "1b", 0, 0.5, 0.2521], ["N", "1d", 0.5, 0.5, 0.2556], ["N", "4i", 0.2525, 0.2518, 0.497]]}}, "notes_on_the_results": {"notes": ["Through its 2 to 4 N, each Mo shares edges with 1 to 5 Mo, and corners with 8 to 10 Mo (Mo–N–Mo 80 to 179°).", "Another structure of this formula, one built by analogy with a form of Tc₂N, in space group P6_3/mmc, lies 19 meV per atom below the crystal. That structure has a formation energy of −0.344 eV per atom and 12.0 Å³ per atom, and is listed with 6 atoms in its primitive cell. On its own mesh of k-points, that structure's gap is zero in r²SCAN.", "Another structure of this formula, a measured one (COD 1541975) in space group I4_1/amd, lies 7 meV per atom above the crystal.", "No lower state came from starting with parallel spins."]}, "run_times": {"relaxation_and_ground_state": ["The learned potential PET-MAD, first guess at the structure, which DFT may not use (24 atoms): 14 s on 4 vCPUs (AMD EPYC).", "r²SCAN single point, 2 runs (24 atoms): 29 s (36 k-points, spin-polarised) and 45 s (120 k-points, light settings) on 4 vCPUs.", "r²SCAN single point, 3 runs (24 atoms): from 21 s (120 k-points, spin-polarised, light settings) to 25 s (288 k-points) on 16 vCPUs (AMD EPYC), summing to 67 s.", "r²SCAN relaxation (24 atoms, 150 k-points, 7 steps): 54 s on 16 vCPUs (Intel Xeon).", "r²SCAN single point with band energies (24 atoms, 150 k-points, bands at 170 k-points): 42 s on 16 vCPUs (AMD EPYC).", "Together these used 49 vCPU-minutes."]}}